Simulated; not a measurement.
{"formula": "UNi4Sn", "space_group": "F-43m", "property": "surface energy and work function", "of": {"face": "(1 0 0)", "termination": "half a plane of U, with 2 Ni at 0.87 Å beneath it as cut"}, "method": {"name": "r²SCAN on a slab", "program": "dft", "known_error": "In our r²SCAN tests on four faces of Fe and Ni, work functions were 0.25 to 1.0 eV too low, and Fe's mean surface energy matched measurement; other magnets' are untested."}, "notes": ["The slab was started in the crystal's magnetic order, and no other was tried at the face.", "Its f electrons can settle in other orbitals than the crystal's, which isn't checked directly. In our tests that moved a metal's surface energy by about 0.1 J/m², and made an oxide's far too high.", "The surface stress is rough: in our test on one face of a metal, it went from 0.8 to 1.9 N/m with the mesh and the thickness.", "The moments are sizes, for each element's outermost atoms, however deep those lie. Each is within a sphere whose radius is about 0.4 of its atom's shortest bond, so a change in that bond at the face changes the value by that alone.", "The cut leaves half of one plane on each side, and a face that ends in a whole plane can have very different values.", "The cut breaks 24.5 U–Ni (2.90 to 2.92 Å), 16.3 Ni–Ni (2.46 Å), 16.3 Ni–Sn (2.91 Å) and 8.2 U–Sn (3.04 Å) bonds per nm², for the two new faces together.", "The slab is bare and stoichiometric. A learned potential (PET-OMat) chose its cut and starting positions, from which r²SCAN relaxed it. A reconstruction may have been missed, and no other thickness was tried.", "The values leave out spin–orbit coupling.", "The remaining notes are on the crystal's structure and ground state.", "A partly filled 5f shell has several states in r²SCAN, and a calculation can end in one that is up to 0.1 eV per atom above the lowest, with another gap and another ranking of the magnetic orders. In our tests, r²SCAN's volumes for metals with moments on uranium ran from 4% too small to 7% too large.", "DFT can miss strong correlation in the 5f bands of uranium, so the real states at the Fermi level may be quite different.", "r²SCAN can give a metal moments that are too large, or that the real one lacks, and can choose the wrong order."], "caution": "The crystal's structure or ground state is in some doubt; see the notes after the results.", "values": {"surface_energy_J_per_m2": 1.4, "work_function_eV": 3.44, "tensile_surface_stress_averaged_over_directions_N_per_m": 2.6, "outer_atoms_move_out_from_slab_middle_A": {"U": -0.42}, "moment_within_spheres_of_topmost_atoms_μB": {"U": 1.91}, "their_moment_within_spheres_in_the_crystal_μB": {"U": 1.72}}, "structure": {"cell": {"a": 7.012}, "sites": [["U", "4a", 0, 0, 0], ["Ni", "16e", 0.6241, 0.6241, 0.6241], ["Sn", "4c", 0.25, 0.25, 0.25]], "relaxed_in": "r²SCAN", "starting_structure": "a calculated one from the Materials Project", "slab": {"atoms": 48, "thickness_A": 14.1, "surface_cell": {"a": 7.0, "b": 7.0, "gamma": 90.0}}}, "ground_state": {"method": "r²SCAN", "program": "dft", "energy_above_hull_meV_per_atom": 31, "magnetic_order": "antiferromagnetic", "kind_of_order_is_decided_in_this_method": false}, "notes_on_the_results": {"notes": ["The remaining notes are on the crystal's structure and ground state.", "The ground state's moments on uranium are the spins alone, without the orbital moments that spin–orbit coupling brings. The real moments on uranium, and their order, may be quite different, and in many such metals they vanish.", "The magnetic order is undecided, since the lowest states are too close to rank with confidence.", "In its magnetic order, a distortion strains the crystal by up to 0.4%, which is averaged out in the structure that is given."]}, "run_times": {"this_property": ["The learned potential PET-OMat, first guess at the structure, which DFT may not use (12 atoms): 10 s on 4 vCPUs (AMD EPYC).", "The learned potential PET-OMat, screening and relaxations of candidate slabs, 3 runs (at most 96 atoms): from 98 s (1 face) to 5.0 min (7 faces) on 16 vCPUs (AMD EPYC), summing to 8.3 min.", "r²SCAN relaxation in a fixed cell, 5 runs (spin-polarised, cell with vacuum): from 3.7 min (48 atoms, 36 k-points, 5 steps) to 11 min (36 atoms, 48 k-points, 7 steps) on 16 vCPUs (AMD EPYC), summing to 35 min.", "r²SCAN single point, 8 runs (spin-polarised): from 65 s (12 atoms, 1,232 k-points) to 5.8 min (36 atoms, 88 k-points, cell with vacuum) on 16 vCPUs (AMD EPYC), summing to 26 min.", "Together these used 19 vCPU-hours.", "These runs were for 5 cuts of its faces together."]}}